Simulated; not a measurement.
{"property": "adsorption energy", "adsorbate": "F2", "adsorbate_name": "fluorine", "adsorbate_formula": "F2", "surface": "bare cubic TaN(100), distorted", "series": ["Adsorption of the halogens on bare cubic TaN(100), distorted, changing the halogen", "Adsorption of fluorinating gases on bare cubic TaN(100), distorted, changing the gas"], "definition": "The energy of the slab with one adsorbate, less those of the relaxed clean slab and the free adsorbate, so that a negative one means binding. It has no zero-point, thermal or spin–orbit term.", "method": "Plane-wave PAW DFT, with a dipole correction and Gaussian smearing of 0.2 eV, extrapolated to none. r²SCAN+rVV10 relaxed the slabs at a cutoff of 570 eV with a Γ-centred 3×3 mesh. rev-vdW-DF2, vdW-DF2 and RPBE each relaxed the lowest structure and its references again, with no search of its own (so a looser form may be lower in it) and with the slab scaled to its own lattice, at 510 eV (570 for vdW-DF2). The free adsorbate is in a box, at Γ with 0.01 eV of smearing. The DFT code's cutoffs are the middle of a smooth edge, and its single points have its search for lower electronic states. The slab's runs have no spin.", "slab": "The slab was cut from the bulk crystal, with 3 atomic layers. The lowest is held at the bulk's places. The best arrangements from annealing with the learned potential PET-MAD-S were at most 0.01 eV lower in DFT. Its cell has 48 Ta and 48 N, and one adsorbate on one side, which is 0.65 per nm².", "search": "The learned potential PET-MAD with D3 and another learned potential proposed poses from 208 starts and 24 further moves. DFT took a few steps in 6 trials, and went on to relax 2. The search was for the whole molecule, and didn't look for its reactions, whose products may lie much lower. Starts were put in contact, so a barrier may lie between the gas and a structure here.", "known_errors": "Against 5 measured energies of small molecules on RuO₂, IrO₂ and TiN, r²SCAN+rVV10 failed our check. It missed them by 0.47 eV on average (41% of their mean), mostly binding too strongly. The other methods' errors in the energies were 31% in rev-vdW-DF2, 17% in vdW-DF2 and 36% in RPBE. None of those adsorbates split or took the slab's atoms. Against the RPA on its own structures, on Cu, Ru, Mo and TiN, r²SCAN+rVV10 bound molecules more strongly by 0.42 eV on average (44%, in 38 cases), and atoms and radicals by 0.45 eV (12%, in 17). rev-vdW-DF2 did so by 21% and 13%. In 70 random cases, two searches that were at least as thorough as this one differed by over 0.05 eV in five (by up to 1.2 eV, or about 50%), and in a sixth only one of them found a minimum with the molecule whole. So a lower structure is missed in a few per cent or more. In 25 cases, 1.3 to 2 times the area moved the energy by 0.02 eV on average (1%), and 0.19 at most. On ten metallic faces two more held layers moved CO's and O's energies by 0.06 eV on average (2%), and by 0.13 at most. ", "notes": ["Real cubic TaN has vacancies. This perfect, thin slab distorts, which lifts one top N in four and lowers the energy by about 0.17 eV for each top Ta. That pattern is this cell's, not a measured one, and an adsorbate can change it.", "The energies here count from a higher, metastable form."], "outcome": "No start stayed whole when DFT relaxed it, even one that began with no bond to the surface, so there is no value for the whole adsorbate. The rest is for the lowest product of those starts or of the same at other sites, which needn't be the lowest that there is.", "energy_of_that_product_eV": {"r²SCAN+rVV10": -10.01, "rev-vdW-DF2": -9.41, "vdW-DF2": -9.69, "RPBE": -8.93}, "agreement": "The 4 functionals agree on the sign. They span 1.08 eV, or 11% of r²SCAN+rVV10's value.", "in_r²SCAN+rVV10": {"geometry": {"about": "A bond here is a distance within 0.4 Å of the sum of two covalent radii, or 0.3 Å with H.", "binding": "It is split into 2 × F (bonded to the surface's Ta). Within the adsorbate 1 F–F bond opened.", "bonds_to_the_surface": {"adsorbate F to surface Ta (which had 5 N among its neighbours)": {"ang": [1.9, 1.9], "bond_index_ICOBI": [0.75, 0.75]}}, "height_of_its_lowest_F_over_the_outermost_N_ang": 1.52, "largest_move_in_the_slab_but_for_H_ang": {"N": 0.25}, "shortest_distance_to_its_periodic_images_ang": 9.35}, "rVV10's_term_within_the_whole_eV": -0.12, "bader_charges_e": {"net_on_the_adsorbate's_atoms": -1.39, "at_its_closest_bonds_before_and_after": {"adsorbate F": [0.0, -0.69], "surface Ta (which had 5 N among its neighbours)": [1.82, 2.22]}}, "dipole_of_the_free_adsorbate_debye": 0.0, "work_function_clean_and_covered_eV": [3.35, 3.87], "d_band_centre_of_the_clean_site_from_the_fermi_level_eV": {"Ta": 0.56}, "structure": {"about": "In Å, from the slab's nearest atom, with z along the outward normal.", "cell_ang": [[12.409, 0.0, 0.0], [0.0, 12.409, 0.0], [0.0, 0.0, 22.0]], "adsorbate": ["F 0.10 -0.04 1.90", "F 3.16 -0.14 1.90"], "nearest_atoms_of_the_slab": ["Ta 0.00 0.00 0.00", "Ta 3.26 -0.17 0.00", "N 4.85 -1.68 0.26", "N -1.58 1.51 0.26", "N 4.72 1.51 0.08", "N -1.45 -1.68 0.08", "N 1.65 1.49 -0.11", "N 1.61 -1.66 -0.11", "Ta 3.28 -3.08 -0.20", "Ta -0.02 2.90 -0.20", "Ta 6.18 -0.07 -0.22", "Ta -2.91 -0.10 -0.22", "Ta -0.05 -3.33 -0.19", "Ta 3.31 3.15 -0.19"]}}, "as_the_other_functionals_relaxed_it": {"rev-vdW-DF2": {"lattice_longer_by_percent": 0.4, "bond_from_its_F_to_Ta_ang": 1.91}, "vdW-DF2": {"lattice_longer_by_percent": 2.9, "bond_from_its_F_to_Ta_ang": 1.93}, "RPBE": {"lattice_longer_by_percent": 1.2, "bond_from_its_F_to_Ta_ang": 1.93}}, "orbital_levels_from_the_vacuum_eV": {"about": "An empty level within 1.2 eV of the vacuum is left out.", "r²SCAN+rVV10": {"free_adsorbate": {"highest_filled": -9.88, "lowest_empty": -5.14}}}, "runs_below": "They are those on the slab with its adsorbate, and any that ran out of memory. The references' had like inputs, and are left out with their warnings. The first steps were stopped after six on purpose, which the DFT code can call a failure.", "run_times": ["run in the DFT code that needed more memory, 9 runs: 147 to 509 s each on 8 vCPUs (AMD EPYC).", "relaxations with a learned potential, and not DFT (98 atoms): 32 s on one shared H100.", "search for poses with the learned potential PET-MAD-S 1.6.0 and D3 (98 atoms): 342 s on 16 vCPUs (Intel Xeon).", "r²SCAN+rVV10 first steps from several poses in the DFT code, 2 runs (98 atoms): 787 to 1,076 s each on 16 vCPUs (AMD EPYC).", "r²SCAN+rVV10 relaxation, 2 runs (98 atoms): 631 to 1,015 s each on 16 vCPUs (AMD EPYC).", "r²SCAN+rVV10 single point (98 atoms): 846 s on 16 vCPUs (AMD EPYC).", "rev-vdW-DF2 relaxation (98 atoms): 487 s on 16 vCPUs (AMD EPYC).", "rev-vdW-DF2 single point (98 atoms): 172 s on 16 vCPUs (AMD EPYC).", "vdW-DF2 relaxation (98 atoms): 635 s on 16 vCPUs (AMD EPYC).", "vdW-DF2 single point (98 atoms): 171 s on 16 vCPUs (AMD EPYC).", "RPBE relaxation (98 atoms): 673 s on 8 vCPUs (AMD EPYC).", "RPBE single point (98 atoms): 143 s on 16 vCPUs (AMD EPYC)."]}